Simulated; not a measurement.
{"formula": "Ni5CoSe12", "space_group": "C2/m", "property": "plasma frequency and Fermi velocity", "method": {"name": "r²SCAN+rVV10", "program": "The DFT code and BoltzTraP2 26.3.1", "known_error": "In our tests on 28 metals, its plasma frequencies missed the measured ones by 13% in the median and were mostly too high, most of all in the magnets Fe and FeSn, at 1.7 and 2.6 times the measured."}, "notes": ["BoltzTraP2 interpolated the bands from 3784 irreducible k-points. The sums over the Fermi surface are at 300 K, without spin–orbit coupling. The plasma frequency is Drude's, unscreened. All electrons are taken to have one mean free path λ, which isn't calculated. Correlations that make electrons heavier are left out."], "structure": {"cell": {"a": 6.101, "b": 10.562, "c": 10.606, "beta": 100.95}, "sites": [["Ni", "2a", 0, 0, 0], ["Ni", "4g", 0, 0.3334, 0], ["Ni", "4h", 0, 0.1667, 0.5], ["Co", "2d", 0, 0.5, 0.5], ["Se", "4i", 0.1298, 0, 0.3838], ["Se", "4i", 0.2946, 0, 0.8819], ["Se", "8j", 0.1278, 0.3341, 0.3838], ["Se", "8j", 0.206, 0.1665, 0.1183]], "relaxed_in": "r²SCAN+rVV10", "starting_structure": "a calculated one from the Alexandria database"}, "values": {"plasma_frequency_eV": 2.33, "rms_fermi_velocity_1e5_m_per_s": 3.69, "resistivity_times_mean_free_path_1e-16_ohm_m2": 39.1, "lowest_plasma_frequency_eV": 2.07, "highest_plasma_frequency_eV": 2.47, "resistivity_times_mean_free_path_along_best_axis_1e-16_ohm_m2": 36.2, "resistivity_times_mean_free_path_along_worst_axis_1e-16_ohm_m2": 45.6}, "ground_state": {"method": "r²SCAN+rVV10", "program": "dft", "energy_above_hull_meV_per_atom": 11, "magnetic_order": "none"}, "notes_on_the_results": {"notes": ["The plasma frequency is 2.47 eV at 2° from a, 2.43 along b and 2.07 at 2° from the normal to the ab plane, with a root mean square of 2.33. On their own k-mesh, these sums have 0.28 states per eV and atom at the Fermi level.", "The resistivity times λ is 36.2 × 10⁻¹⁶ Ω m² at 2° from a, 36.9 along b and 45.6 at 2° from the normal to the ab plane, with a harmonic mean of 39.1."]}, "run_times": {"this_property": ["r²SCAN+rVV10 single point with band energies, 14 runs (18 atoms, 135 k-points): from 36 s (bands at 88 k-points) to 2.9 min (bands at 757 k-points) on 16 vCPUs (Intel Xeon), summing to 25 min.", "BoltzTraP2, band interpolation and Boltzmann transport, 4 runs (18 atoms, 10 bands): from 2 s (88 irreducible k-points) to 6 s (1,268 irreducible k-points) on 4 vCPUs (AMD EPYC), summing to 16 s.", "BoltzTraP2, band interpolation and Boltzmann transport (18 atoms, 10 bands, 3,784 irreducible k-points): 33 s on 32 vCPUs (Intel Xeon).", "Together these used 6.9 vCPU-hours."]}}